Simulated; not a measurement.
{"formula": "Na3MnCr3O8", "space_group": "R-3m", "property": "electric field gradients and quadrupole couplings", "method": {"name": "r²SCAN+U (U = 1.7 eV on Mn and 1 eV on Cr)", "program": "dft", "known_error": "In our tests on 74 crystals, none a known magnet or with a U, 83 quadrupole couplings lay typically 10% from the measured ones, but small ones can be far off, and in four salts with nearly degenerate d orbitals Fe's Mössbauer splittings were mostly 1.6 to 3 times too large."}, "notes": ["The gradients are for atoms at rest. Vzz is the tensor's principal value of largest size. A coupling is the size of eQVzz/h, for the isotope's tabulated quadrupole moment Q (Stone, IAEA, INDC(NDS)-0833, 2021). A site's number counts its element's sites in the structure's order.", "The remaining notes are on the crystal's structure and ground state.", "A non-collinear magnetic order, of which none was calculated, may be lower.", "In our tests on oxides, the gap in r²SCAN with a U missed measured ones by 0.5 eV on average, and was about as often too wide as too narrow.", "r²SCAN+U can choose the wrong magnetic order, or give one to a crystal that really has none."], "caution": "The crystal's structure or ground state is in some doubt; see the notes after the results.", "structure": {"cell": {"a": 5.874, "c": 16.153}, "sites": [["Na", "9d", 0.5, 0, 0.5], ["Mn", "3a", 0, 0, 0], ["Cr", "9e", 0.5, 0, 0], ["O", "6c", 0, 0, 0.2677], ["O", "18h", 0.1601, 0.8399, 0.063]], "relaxed_in": "r²SCAN+U (U = 1.7 eV on Mn and 1 eV on Cr)", "starting_structure": "a calculated one, made by putting other elements into a structure from the Materials Project or the Crystallography Open Database and relaxing it with the learned potential PET-OMat"}, "values": {"sites": {"Na": {"Vzz_1e21_V_per_m2": -1.35, "asymmetry": 0.29, "Vzz_axis": "along c", "isotope": "23Na", "quadrupole_coupling_size_MHz": 3.39, "highest_NQR_line_MHz": 1.72}, "Mn": {"Vzz_1e21_V_per_m2": 1.34, "asymmetry": 0.15, "isotope": "55Mn", "quadrupole_coupling_size_MHz": 10.7, "highest_NQR_line_MHz": 3.18}, "Cr": {"Vzz_1e21_V_per_m2": 1.65, "asymmetry": 0.48, "isotope": "53Cr", "quadrupole_coupling_size_MHz": 5.98, "highest_NQR_line_MHz": 3.1}, "O1": {"Vzz_1e21_V_per_m2": -1.02, "asymmetry": 0.13, "isotope": "17O", "quadrupole_coupling_size_MHz": 0.628, "highest_NQR_line_MHz": 0.188}, "O2": {"Vzz_1e21_V_per_m2": 3.85, "asymmetry": 0.47, "isotope": "17O", "quadrupole_coupling_size_MHz": 2.38, "highest_NQR_line_MHz": 0.687}}}, "ground_state": {"method": "r²SCAN+U", "program": "dft", "energy_above_hull_meV_per_atom": 0, "magnetic_order": "antiferromagnetic"}, "notes_on_the_results": {"notes": ["The gradients are those of the magnetic state, whose order, uneven filling of the orbitals or slight distortion can give a site a gradient or an asymmetry that the structure's symmetry forbids. Where it makes a site's atoms differ, the largest is given. Vzz runs from +1.40 to +1.65 at Cr and from +3.65 to +3.85 at O2. An NQR line leaves out the hyperfine field of that order, which would split it.", "The remaining notes are on the crystal's structure and ground state.", "In its magnetic order, a distortion shifts atoms by up to 0.02 Å, which is averaged out in the structure that is given."]}, "run_times": {"this_property": ["r²SCAN+U single point with electric field gradients (30 atoms, 160 k-points, spin-polarised): 3.7 min on 16 vCPUs (Intel Xeon)."]}}